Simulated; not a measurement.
{"formula": "SrCa2Ag", "space_group": "Cmcm", "property": "surface energy and work function", "of": {"face": "(0 0 1)", "termination": "Ca, with SrAg at 1.87 Å beneath it as cut"}, "method": {"name": "r²SCAN on a slab", "program": "dft", "known_error": "In our r²SCAN tests on four faces of Fe and Ni, work functions were 0.25 to 1.0 eV too low, and Fe's mean surface energy matched measurement; other magnets' are untested."}, "notes": ["The slab was started in the crystal's magnetic order, and no other was tried at the face.", "The surface stress is rough: in our test on one face of a metal, it went from 0.8 to 1.9 N/m with the mesh and the thickness.", "The cut breaks 13.5 Sr–Ca (3.99 Å), 6.8 Ca–Ag (3.45 Å) and 6.8 Ca–Ca (3.72 Å) bonds per nm², for the two new faces together.", "The slab is bare and stoichiometric. A learned potential (PET-OMat) chose its cut and starting positions, from which r²SCAN relaxed it. A reconstruction may have been missed, and no other thickness was tried."], "caution": "The crystal's structure or ground state is in some doubt; see the notes after the results.", "values": {"surface_energy_J_per_m2": 0.49, "work_function_eV": 2.69, "tensile_surface_stress_averaged_over_directions_N_per_m": 0.6, "outer_atoms_move_out_from_slab_middle_A": {"Ca": -0.08}}, "structure": {"cell": {"a": 4.431, "b": 13.34, "c": 10.012}, "sites": [["Sr", "4c", 0, 0.068, 0.25], ["Ca", "8f", 0, 0.3514, 0.0629], ["Ag", "4c", 0, 0.7563, 0.25]], "relaxed_in": "r²SCAN", "starting_structure": "a calculated one from the Alexandria database", "slab": {"atoms": 16, "thickness_A": 20.0, "surface_cell": {"a": 4.43, "b": 7.03, "gamma": 71.6}}}, "ground_state": {"method": "r²SCAN", "program": "dft", "energy_above_hull_meV_per_atom": 14, "magnetic_order": "ferromagnetic", "kind_of_order_is_decided_in_this_method": false}, "notes_on_the_results": {"notes": ["The remaining notes are on the crystal's structure and ground state.", "The magnetic order is undecided, since the lowest states are too close to rank with confidence. DFT often gives a metal weak moments that the real one lacks, so this one's may not be real."]}, "run_times": {"this_property": ["The learned potential PET-OMat, first guess at the structure, which DFT may not use (8 atoms): 9 s on 4 vCPUs (AMD EPYC).", "The learned potential PET-OMat, screening and relaxations of candidate slabs, 3 runs (at most 96 atoms): from 27 s (1 face) to 3.4 min (13 faces) on 16 vCPUs, summing to 4.3 min.", "r²SCAN relaxation in a fixed cell, 3 runs (spin-polarised, cell with vacuum, 4 steps): from 71 s (16 atoms, 36 k-points) to 4.5 min (40 atoms, 12 k-points) on 16 vCPUs (AMD EPYC), summing to 8.7 min.", "r²SCAN single point, 6 runs (spin-polarised): from 88 s (8 atoms, 900 k-points) to 5.1 min (40 atoms, 30 k-points, cell with vacuum) on 16 vCPUs (AMD EPYC), summing to 17 min.", "Together these used 8.0 vCPU-hours.", "These runs were for 3 cuts of its faces together."]}}